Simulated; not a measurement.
{"formula": "AgAl7", "space_group": "R-3m", "property": "optical response and colour of a metal", "method": {"name": "r²SCAN", "program": "dft", "known_error": "In our tests on 21 metals, its reflectance near 633 nm missed the measured one by 4 percentage points in the median, but by 19 to 28 in copper, TiN and AuAl₂, and in an earlier test by 38 in VN."}, "notes": ["The spectrum is that of independent particles, without local fields or spin–orbit coupling. The free electrons' damping isn't calculated, but taken as 0.1 eV. The transitions between bands are smeared by 0.1 eV, and their lifetimes, which would smooth peaks and dips, are left out.", "A reflectance is a flat surface's at normal incidence, and the colour is that of its mirror reflection in daylight. They and ε are means over polarisations. The film is free-standing and has that mean ε, and the sunlight is AM1.5G. The sphere is far smaller than the wavelength, and a value for a range is a mean over photon energy.", "The lowest plasmon is taken as the first energy at which ε₁ rises through zero with an ε₂ under 2, or under 5 if that zero is sharp. The strongest peak of energy loss can lie far higher. Over 8 eV ε₁ often grazes zero, so the plasmon can be many eV wide, and another zero could have counted. Its energy hasn't been tested against measurement."], "structure": {"cell": {"a": 2.85, "c": 54.905}, "sites": [["Ag", "3a", 0, 0, 0], ["Al", "3b", 0, 0, 0.5], ["Al", "6c", 0, 0, 0.1249], ["Al", "6c", 0, 0, 0.2501], ["Al", "6c", 0, 0, 0.375]], "relaxed_in": "r²SCAN", "starting_structure": "a calculated one from the Alexandria database"}, "values": {"unscreened_plasma_energy_of_free_electrons_eV": 8.94, "least_unscreened_plasma_energy_over_polarisations_eV": 8.35, "polarisation_of_plasmon_and_onset": "none, as they are those of the mean ε", "lowest_plasmon_eV": 15.48, "interband_onset_eV": null, "reflectance_percent": {"450 nm": 87, "550 nm": 87, "633 nm": 87, "650 nm": 87}, "permittivity_at_633_nm": {"ε1": -49, "ε2": 29}, "interband_ε2": {"0.5 eV": 210, "0.75 eV": 145, "1 eV": 88, "1.25 eV": 61, "1.5 eV": 40, "2 eV": 25, "3 eV": 9.0, "5 eV": 1.9}, "plasmonic_quality_−ε1/ε2_at_633_nm": 1.7, "colour_CIELAB": {"L*": 95, "a*": 0, "b*": 0, "C*": 0}, "sunlight_absorbed_by_an_opaque_piece_percent": 12, "daylight_through_a_10_nm_film_percent": 9, "width_of_hyperbolic_range_eV": 0.0, "absorption_of_a_small_sphere_in_water_um2_per_um3": {"400 to 700 nm": 3.7, "700 to 1350 nm": 0.97}, "mean_interband_ε2_from_800_to_2500_nm": 101}, "ground_state": {"method": "r²SCAN", "program": "dft", "energy_above_hull_meV_per_atom": 8, "magnetic_order": "none"}, "notes_on_the_results": {"notes": ["The free electrons' plasma energy is 8.94 eV (9.2 across c and 8.3 along c). With the transitions between bands, the lowest plasmon lies at 15.48 eV, where the mean ε₁ rises through zero and ε₂, with the free electrons' part, is 0.25.", "The mean ε₂ of the transitions between bands is already over 1 at 0.3 eV, the lowest energy that is looked at, so no onset is given. A clear window, in which it stays under 1 just above the plasmon, is looked for only where the plasmon lies under 5 eV.", "At 633 nm, depending on the polarisation, it reflects 88% across c and 85% along c, a contrast of 3 points.", "The absorption of a small sphere of it in water has no strong, clear peak between 0.5 and 5 eV, but rises to 39 μm² per μm³ by 5 eV. The sphere's plasmon needs ε₁ near −3.5 and a small ε₂."]}, "run_times": {"this_property": ["r²SCAN single point with independent-particle optics (8 atoms, 512 k-points, 63 bands, k·p interpolation between the k-points): 51 s on 4 vCPUs (AMD EPYC)."]}}